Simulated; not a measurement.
{"formula": "Hg3TiO2F6", "space_group": "R-3m", "property": "band gap", "method": {"name": "HSE06, without phonons or spin–orbit coupling, but for the values that name the coupling", "program": "dft", "known_error": "In our tests on 25 oxides of early transition metals to which it gave 2 to 4 eV, HSE06 missed the measured gap, mostly an edge of absorption, by 0.4 eV on average, and was usually too wide."}, "notes": ["The change that spin–orbit coupling makes to the gap is from HSE06 made self-consistent with it.", "Coordinates of k are in the reciprocal axes of the conventional cell."], "structure": {"cell": {"a": 7.218, "c": 11.316}, "sites": [["Hg", "9d", 0.5, 0, 0.5], ["Ti", "3b", 0, 0, 0.5], ["O", "6c", 0, 0, 0.1657], ["F", "18h", 0.1214, 0.8786, 0.5962]], "relaxed_in": "r²SCAN+rVV10", "starting_structure": "a calculated one, made by putting other elements into a structure from the Materials Project or the Crystallography Open Database and relaxing it with the learned potential PET-OMat"}, "values": {"band_gap_eV": 2.56, "gap_type": "indirect", "valence_top_at": "zone-boundary point k = (0, 0, 1.5)", "conduction_bottom_at": "Γ", "least_direct_gap_eV": 2.69, "least_direct_gap_at": "Γ", "band_gap_with_spin_orbit_eV": 2.55, "least_direct_gap_with_spin_orbit_eV": 2.66}, "ground_state": {"method": "r²SCAN+rVV10", "program": "dft", "energy_above_hull_meV_per_atom": 0, "band_gap_eV": 1.23, "band_gap_with_spin_orbit_eV": 1.22, "magnetic_order": "none"}, "run_times": {"this_property": ["HSE06 single point with band energies, 2 runs (12 atoms, bands at 1 k-point): 7 s (3×3×3 k-mesh) and 21 s (108 k-points) on 16 vCPUs (Intel Xeon).", "HSE06+SOC single point with band energies (12 atoms, 3×3×3 k-mesh, bands at 1 k-point): 77 s on 16 vCPUs (Intel Xeon).", "Together these used 28 vCPU-minutes."]}}